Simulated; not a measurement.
{"formula": "NiRu4Ir5", "space_group": "P4/mmm", "property": "plasma frequency and Fermi velocity", "method": {"name": "r²SCAN", "program": "The DFT code and BoltzTraP2 26.3.1", "known_error": "In our tests on 28 metals, its plasma frequencies missed the measured ones by 13% in the median and were mostly too high, most of all in the magnets Fe and FeSn, at 1.7 and 2.6 times the measured."}, "notes": ["BoltzTraP2 interpolated the bands from 6750 irreducible k-points. The sums over the Fermi surface are at 300 K, without spin–orbit coupling. The plasma frequency is Drude's, unscreened. All electrons are taken to have one mean free path λ, which isn't calculated. Correlations that make electrons heavier are left out.", "These are the figures of the magnetic order that is given, and can change much with that order."], "caution": "The crystal's structure or ground state is in some doubt; see the notes after the results.", "values": {"plasma_frequency_eV": 7.38, "rms_fermi_velocity_1e5_m_per_s": 5.36, "resistivity_times_mean_free_path_1e-16_ohm_m2": 5.3, "lowest_plasma_frequency_eV": 5.53, "highest_plasma_frequency_eV": 8.15, "resistivity_times_mean_free_path_along_best_axis_1e-16_ohm_m2": 4.36, "resistivity_times_mean_free_path_along_worst_axis_1e-16_ohm_m2": 9.33, "spin_polarisation_of_current_percent": -1}, "structure": {"cell": {"a": 2.69, "c": 18.771}, "sites": [["Ni", "1a", 0, 0, 0], ["Ru", "2g", 0, 0, 0.1932], ["Ru", "2g", 0, 0, 0.398], ["Ir", "1d", 0.5, 0.5, 0.5], ["Ir", "2h", 0.5, 0.5, 0.0952], ["Ir", "2h", 0.5, 0.5, 0.2969]], "relaxed_in": "r²SCAN", "starting_structure": "a calculated one from the Alexandria database"}, "ground_state": {"method": "r²SCAN", "program": "dft", "energy_above_hull_meV_per_atom": 26, "magnetic_order": "ferromagnetic", "kind_of_order_is_decided_in_this_method": false}, "notes_on_the_results": {"notes": ["The plasma frequency is 8.15 eV in the ab plane and 5.53 along c, with a root mean square of 7.38.", "The resistivity times λ is 4.36 × 10⁻¹⁶ Ω m² in the ab plane and 9.33 along c, with a harmonic mean of 5.30.", "The mean plasma frequency is 5.20 eV for the majority spin and 5.24 eV for the minority spin, which add in squares. In these sums the two spins have 0.44 and 0.55 states per eV and atom, with root-mean-square velocities of 5.64 and 5.12 × 10⁵ m/s. With one relaxation time, the current's spin polarisation is 1%, in favour of the minority spin.", "The remaining notes are on the crystal's structure and ground state.", "The magnetic order is undecided, since the lowest states are too close to rank with confidence. DFT often gives a metal weak moments that the real one lacks, so this one's may not be real."]}, "run_times": {"this_property": ["r²SCAN single point with band energies, 35 runs (10 atoms, 676 k-points, spin-polarised): from 17 s (bands at 77 k-points) to 43 s (bands at 320 k-points) on 16 vCPUs, summing to 16 min.", "BoltzTraP2, band interpolation and Boltzmann transport, 5 runs (10 atoms, 47 bands): from 19 s (77 irreducible k-points) to 84 s (2,500 irreducible k-points) on 4 vCPUs (AMD EPYC), summing to 3.1 min.", "BoltzTraP2, band interpolation and Boltzmann transport (10 atoms, 47 bands, 6,750 irreducible k-points): 5.5 min on 32 vCPUs (AMD EPYC).", "Together these used 7.4 vCPU-hours."]}}